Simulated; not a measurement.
{"formula": "KPb2LaCl8", "space_group": "Pmmm", "property": "refractive index and optical absorption", "method": {"name": "r²SCAN with spin–orbit coupling, by independent particles, with the shift that would give HSE06's gap without the coupling, and without excitons, local fields or phonons", "program": "dft", "known_error": "In our tests it missed 15 measured gaps of compounds of Tl, Pb or Bi by 0.4 eV on average, mostly too low, and eight refractive indices were 4% too high."}, "notes": ["Each transition is smeared by 0.1 eV, which limits how well an onset is placed.", "r²SCAN misplaces the f levels of La, so the transitions from or to them are unreliable.", "If this is a halide perovskite, its gap with the coupling is far too narrow: in our tests by 0.5 eV with germanium, and in static cubic cells by 1.1 to 2.1 with tin and 1.5 with lead.", "The remaining notes are on the crystal's structure and ground state.", "Without spin–orbit coupling, the gap in r²SCAN+rVV10 of a halide of Tl or Pb is typically about 10% too narrow.", "With spin–orbit coupling a gap in r²SCAN+rVV10 is usually too narrow, so it needn't be nearer the real one than the gap without."], "caution": "The crystal's structure or ground state is in some doubt; see the notes after the results.", "structure": {"cell": {"a": 4.95, "b": 7.017, "c": 9.814}, "sites": [["K", "1a", 0, 0, 0], ["Pb", "2t", 0.5, 0.5, 0.2339], ["La", "1c", 0, 0, 0.5], ["Cl", "2o", 0.5, 0.2618, 0], ["Cl", "2p", 0.5, 0.2335, 0.5], ["Cl", "4u", 0, 0.2516, 0.2666]], "relaxed_in": "r²SCAN+rVV10", "starting_structure": "a calculated one from the Alexandria database"}, "values": {"refractive_index_at_long_wavelengths": 1.96, "electronic_permittivity": 3.84, "refractive_index_at_589_nm": 2.02, "refractive_index_at_589_nm_by_polarisation": {"along a": 2.01, "along b": 2.03, "along c": 2.03}, "birefringence_at_long_wavelengths": 0.015, "birefringence_at_589_nm": 0.017, "abbe_number": 20, "onset_of_direct_absorption_at_1_per_μm_eV": 4.39, "onset_above_band_gap_eV": 0.54, "onset_of_direct_absorption_at_10_per_μm_eV": 4.53, "direct_absorption_at_589_nm_per_μm": 0, "efficiency_of_an_ideal_solar_cell_0.5_μm_thick_by_direct_absorption_percent": 0.0}, "ground_state": {"method": "r²SCAN+rVV10", "program": "dft", "energy_above_hull_meV_per_atom": 47, "magnetic_order": "none"}, "notes_on_the_results": {"notes": ["Every transition is moved up by 0.54 eV, which without the coupling would make the least direct gap 4.34 eV, as in HSE06. The coupling narrows r²SCAN's least direct gap by 0.49 eV, to 3.31 eV, which the shift makes 3.85 eV. It narrows r²SCAN's band gap by 0.49 eV, and the same change turns the 4.34 eV in HSE06 into 3.85 eV.", "Direct absorption that is under 1 per μm, but can still matter in a thick piece, begins at the least direct gap of 3.85 eV.", "The polarisations' onsets lie close together: their spread, from where one reaches 1 per μm to where all do, is 0.06 eV.", "Up to 11 eV, the mean ε₂, smoothed by 0.1 eV, has peaks of 4.4 at 4.9 eV, 3.8 at 5.9 eV, 4.8 at 6.8 eV and 3.9 at 8.0 eV.", "Without the coupling, by the same functional and shift, absorption would reach 1 per μm at 4.68 eV, which is 0.34 eV above its band gap of 4.34 eV; the spread between polarisations would be 0.11 eV; the index at 589 nm would be 1.99; the Abbe number would be 24.4; a film's efficiency would be 0.0%.", "The remaining notes are on the crystal's structure and ground state.", "The crystal's relaxation moved far from the starting structure.", "The crystal's relaxation began in space group P2/m with 12 atoms in the primitive cell, and ended within 0.03 Å of the higher symmetry of space group Pmmm."]}, "run_times": {"this_property": ["r²SCAN single point, 2 runs (12 atoms): 10 s (36 k-points) and 16 s (108 k-points) on 4 vCPUs (Intel Xeon).", "r²SCAN single point with band energies (12 atoms, 36 k-points, bands at 56 k-points): 5 s on 16 vCPUs (Intel Xeon).", "r²SCAN single point with band energies (12 atoms, 36 k-points, bands at 4 k-points): 9 s on 4 vCPUs (Intel Xeon).", "HSE06 single point with band energies (12 atoms, 16 k-points, bands at 4 k-points): 15 s on 16 vCPUs (Intel Xeon).", "r²SCAN+SOC single point with band energies (12 atoms, 36 k-points, with a search for the band edges over many further k-points): 13 s on 16 vCPUs (Intel Xeon).", "r²SCAN+SOC single point with independent-particle optics (12 atoms, 90 k-points, 2,430-point k-mesh for the optics, 250 bands): 26 min on 16 vCPUs (Intel Xeon).", "r²SCAN single point with independent-particle optics (12 atoms, 90 k-points, 2,430-point k-mesh for the optics, 125 bands): 72 s on 16 vCPUs (Intel Xeon).", "r²SCAN single point with independent-particle optics (12 atoms, 48 k-points, 24-point k-mesh for the optics, 125 bands, k·p interpolation between the k-points): 56 s on 4 vCPUs (Intel Xeon).", "Together these used 7.6 vCPU-hours."]}}